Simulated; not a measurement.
{"formula": "ScGaO3", "space_group": "C2/c", "property": "large polarons", "method": {"name": "r²SCAN, by Fröhlich's model and Feynman's solution of it, from the band masses, the Born charges and the vibrations at Γ", "program": "dft", "known_error": "In our tests on six simple semiconductors and halides, the electrons' coupling lay within 20% of the value that follows from measurements in five (listed by Devreese, arXiv:cond-mat/0004497) and was half of it in CuCl (whose measured phonon we took from memory), and holes, edges of d or f bands and compounds of Pb, Bi or Po weren't tested."}, "notes": ["Masses are in electron masses, at the polar phonons' energy from each band edge, and α is the Fröhlich coupling. The model leaves out short-range forces, which can trap a carrier whatever its α.", "Here k is in the reciprocal vectors of the cell that is given.", "The remaining notes are on the crystal's structure and ground state.", "The gap in r²SCAN is typically 20 to 30% too narrow, by our tests."], "caution": "Some of these results are doubtful; see the notes after them.", "values": {"electron_frohlich_coupling": 1.77, "electron_polaron_binding_meV": 141, "electron_polaron_mass_m_e": 0.75, "hole_frohlich_coupling": 3.93, "hole_polaron_binding_meV": 325, "hole_polaron_mass_m_e": 7.5, "mean_longitudinal_polar_phonon_meV": 78}, "structure": {"cell": {"a": 9.753, "b": 9.09, "c": 5.386, "beta": 100.11}, "sites": [["Sc", "4e", 0, 0.0962, 0.25], ["Sc", "4e", 0, 0.7189, 0.25], ["Ga", "8f", 0.1952, 0.4077, 0.3], ["O", "8f", 0.1113, 0.0919, 0.6246], ["O", "8f", 0.1132, 0.2548, 0.1121], ["O", "8f", 0.1381, 0.4243, 0.6118]], "relaxed_in": "r²SCAN", "starting_structure": "a calculated one from the Alexandria database"}, "ground_state": {"method": "r²SCAN", "program": "dft", "energy_above_hull_meV_per_atom": 7, "magnetic_order": "none"}, "notes_on_the_results": {"notes": ["ε∞ is 3.86 and ε₀ is 12.6, and 1/ε∞ − 1/ε₀, as a mean over directions, is 0.180. The longitudinal polar modes that screen most lie between 53 and 96 meV.", "Electrons, at Γ: the conductivity mass is 0.54, and α uses ⟨√m⟩² = 0.54. Summed over the polar modes, α is 1.77, and with a mean phonon of 78 meV the length √(ħ/2mω) is 9.5 Å. The polaron is bound by 141 meV, and its mass is 0.75.", "Holes, at the zone-boundary point k = (1, 0, 0): the conductivity mass is 2.3, and α uses ⟨√m⟩² = 2.7. Summed over the polar modes, α is 3.93, and with a mean phonon of 78 meV the length √(ħ/2mω) is 4.3 Å. The polaron is bound by 325 meV, and its mass is 7.5. With the band's anisotropy, the coupling is taken to add to the polaron's mass as α = 4.59 would in a round band. By direction and band, the masses run from about 1.2 to 5.1 or more, so one mass stands for them only roughly. So heavy a carrier, with so short a length, may really be a small polaron, which this model doesn't describe.", "The remaining notes are on the crystal's structure and ground state.", "The crystal lies 7 meV per atom above another structure of this formula, one from the Materials Project in space group P6_3cm."]}, "run_times": {"this_property": ["r²SCAN DFPT Γ-point phonons, permittivity and Born charges with their ground state (20 atoms, 48 k-points, 96-point k-mesh for the field's response in a reduced basis): 12 min on 16 vCPUs (Intel Xeon).", "r²SCAN single point with band energies, 2 runs (20 atoms, 48 k-points, bands at 105 k-points): 16 to 17 s each on 16 vCPUs.", "r²SCAN single point with band energies, 3 runs (20 atoms, 48 k-points): from 17 s (bands at 8 k-points) to 18 s (bands at 1 k-point) on 4 vCPUs (Intel Xeon), summing to 52 s.", "Together these used 3.5 vCPU-hours."]}}